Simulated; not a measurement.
{"series": "Dopants on 6.25% of the Ge sites of rutile GeO₂ (2.2×10²¹ cm⁻³)", "what_changes": "the dopant", "about": "These values are gathered from the members' own records, and the series may have further members that aren't given here. A pair of members is compared in the methods that have both. The methods disagree on it if two put it in opposite orders, each by more than any stated margin, and it's otherwise too close to tell if one is within that margin. Signs are counted likewise. A percentage is null where the mean size is within the margin. Agreement between methods doesn't show that they're right.", "quantities": [{"quantity": "free electrons for each dopant, with holes negative", "methods_and_checks": ["Plane-wave PAW calculations in VASP 6.6.1 (our patched build) of ordered supercells with the undoped lattice, on r²SCAN's structures (with rVV10 in a layered host), with no spin–orbit coupling. Our own script unfolds their bands onto the host's."], "members": [{"member": "Si", "HSE06": 0.0, "r²SCAN": 0.0, "TASK": 0.0, "LAK": 0.0}, {"member": "Ti", "note": "In r²SCAN, TASK and LAK other states lie between the host's edges, so the cell's own gap is narrower.", "HSE06": 0.0, "r²SCAN": 0.0, "TASK": 0.0, "LAK": 0.0}, {"member": "Zr", "HSE06": 0.0, "r²SCAN": 0.0, "TASK": 0.0, "LAK": 0.0}, {"member": "Nb", "note": "In HSE06, r²SCAN, TASK and LAK it has a moment. In HSE06, r²SCAN, TASK and LAK other states lie between the host's edges, so the cell's own gap is narrower.", "HSE06": 0.0, "r²SCAN": 0.0, "TASK": 0.0, "LAK": 0.0}, {"member": "Mo", "note": "In HSE06, r²SCAN, TASK and LAK it has a moment. In HSE06, r²SCAN, TASK and LAK other states lie between the host's edges, so the cell's own gap is narrower.", "HSE06": 0.0, "r²SCAN": 0.0, "TASK": 0.0, "LAK": 0.0}, {"member": "Sn", "HSE06": 0.0, "r²SCAN": 0.0, "TASK": 0.0, "LAK": 0.0}, {"member": "Sb", "HSE06": 1.0, "r²SCAN": 1.0, "TASK": 1.0, "LAK": 1.0}, {"member": "Ce", "note": "Another site or form lies close, and the other methods might prefer it. In r²SCAN, TASK and LAK other states lie between the host's edges, so the cell's own gap is narrower.", "HSE06": 0.0, "r²SCAN": 0.0, "TASK": 0.0, "LAK": 0.0}, {"member": "Hf", "HSE06": 0.0, "r²SCAN": 0.0, "TASK": 0.0, "LAK": 0.0}, {"member": "Ta", "note": "In HSE06, r²SCAN, TASK and LAK it has a moment. In r²SCAN its own states pin the Fermi level, so its carriers are a rough estimate, which is very sensitive to its bonds and the k-mesh. In LAK a band edge isn't well defined. In HSE06 and TASK other states lie between the host's edges, so the cell's own gap is narrower.", "HSE06": 0.0, "r²SCAN": 0.08, "TASK": 0.0, "LAK": 0.0}, {"member": "W", "note": "Another site or form lies close, and the other methods might prefer it. In HSE06, r²SCAN, TASK and LAK it has a moment. In r²SCAN its own states pin the Fermi level, so its carriers are a rough estimate, which is very sensitive to its bonds and the k-mesh. In HSE06, TASK and LAK other states lie between the host's edges, so the cell's own gap is narrower.", "HSE06": 0.0, "r²SCAN": 0.02, "TASK": 0.0, "LAK": 0.0}], "agreement": {"margin": 0.15, "all methods": {"on_each_member's_sign": {"agree": 1, "disagree": 0, "too_close_to_tell": 10}, "on_each_pair's_order": {"agree": 10, "disagree": 0, "too_close_to_tell": 45}}, "r²SCAN against HSE06": {"on_each_member's_sign": {"agree": 1, "disagree": 0, "too_close_to_tell": 10}, "on_each_pair's_order": {"agree": 10, "disagree": 0, "too_close_to_tell": 45}, "mean_difference": 0.00909, "mean_absolute_difference_as_percent_of_the_mean_size": null, "mean_absolute_difference_in_changes_between_members_as_percent_of_their_mean_size": 9.6}, "TASK against HSE06": {"on_each_member's_sign": {"agree": 1, "disagree": 0, "too_close_to_tell": 10}, "on_each_pair's_order": {"agree": 10, "disagree": 0, "too_close_to_tell": 45}, "mean_difference": 0.0, "mean_absolute_difference_as_percent_of_the_mean_size": null, "mean_absolute_difference_in_changes_between_members_as_percent_of_their_mean_size": 0.0}, "LAK against HSE06": {"on_each_member's_sign": {"agree": 1, "disagree": 0, "too_close_to_tell": 10}, "on_each_pair's_order": {"agree": 10, "disagree": 0, "too_close_to_tell": 45}, "mean_difference": 0.0, "mean_absolute_difference_as_percent_of_the_mean_size": null, "mean_absolute_difference_in_changes_between_members_as_percent_of_their_mean_size": 0.0}}}, {"quantity": "the gap between the cell's own filled and empty bands, at the undoped lattice, in eV", "methods_and_checks": ["Plane-wave PAW calculations in VASP 6.6.1 (our patched build) of ordered supercells with the undoped lattice, on r²SCAN's structures (with rVV10 in a layered host), with no spin–orbit coupling. Our own script unfolds their bands onto the host's. It's over the k-points that were run, and counts the dopant's own bands. It's negative where they overlap, and isn't given where the carriers are clearly free or a band is partly filled."], "members": [{"member": "Si", "HSE06": 3.719, "r²SCAN": 2.461, "TASK": 3.391, "LAK": 2.86}, {"member": "Ti", "note": "In r²SCAN, TASK and LAK other states lie between the host's edges, so the cell's own gap is narrower.", "HSE06": 3.977, "r²SCAN": 2.614, "TASK": 3.089, "LAK": 2.85}, {"member": "Zr", "HSE06": 4.052, "r²SCAN": 2.792, "TASK": 3.718, "LAK": 3.21}, {"member": "Nb", "note": "In HSE06, r²SCAN, TASK and LAK it has a moment. In HSE06, r²SCAN, TASK and LAK other states lie between the host's edges, so the cell's own gap is narrower.", "HSE06": 1.384, "r²SCAN": 0.234, "TASK": 0.817, "LAK": 0.695}, {"member": "Mo", "note": "In HSE06, r²SCAN, TASK and LAK it has a moment. In HSE06, r²SCAN, TASK and LAK other states lie between the host's edges, so the cell's own gap is narrower.", "HSE06": 1.94, "r²SCAN": 0.634, "TASK": 0.467, "LAK": 0.782}, {"member": "Sn", "HSE06": 3.861, "r²SCAN": 2.598, "TASK": 3.525, "LAK": 3.021}, {"member": "Ce", "note": "Another site or form lies close, and the other methods might prefer it. In r²SCAN, TASK and LAK other states lie between the host's edges, so the cell's own gap is narrower.", "HSE06": 4.071, "r²SCAN": 2.677, "TASK": 2.98, "LAK": 2.789}, {"member": "Hf", "HSE06": 4.032, "r²SCAN": 2.77, "TASK": 3.698, "LAK": 3.186}, {"member": "Ta", "note": "In HSE06, r²SCAN, TASK and LAK it has a moment. In r²SCAN its own states pin the Fermi level, so its carriers are a rough estimate, which is very sensitive to its bonds and the k-mesh. In LAK a band edge isn't well defined. In HSE06 and TASK other states lie between the host's edges, so the cell's own gap is narrower.", "HSE06": 0.466, "TASK": 0.167, "LAK": -0.023}, {"member": "W", "note": "Another site or form lies close, and the other methods might prefer it. In HSE06, r²SCAN, TASK and LAK it has a moment. In r²SCAN its own states pin the Fermi level, so its carriers are a rough estimate, which is very sensitive to its bonds and the k-mesh. In HSE06, TASK and LAK other states lie between the host's edges, so the cell's own gap is narrower.", "HSE06": 0.866, "TASK": 0.476, "LAK": 0.208}], "agreement": {"margin": 0.01, "all methods": {"on_each_member's_sign": {"agree": 9, "disagree": 1}, "on_each_pair's_order": {"agree": 36, "disagree": 8, "too_close_to_tell": 1}}, "TASK against HSE06": {"on_each_member's_sign": {"agree": 10, "disagree": 0}, "on_each_pair's_order": {"agree": 36, "disagree": 8, "too_close_to_tell": 1}, "mean_difference": -0.604, "mean_absolute_difference_as_percent_of_the_mean_size": 21.3, "mean_absolute_difference_in_changes_between_members_as_percent_of_their_mean_size": 26.2}, "LAK against HSE06": {"on_each_member's_sign": {"agree": 9, "disagree": 1}, "on_each_pair's_order": {"agree": 38, "disagree": 6, "too_close_to_tell": 1}, "mean_difference": -0.879, "mean_absolute_difference_as_percent_of_the_mean_size": 31.0, "mean_absolute_difference_in_changes_between_members_as_percent_of_their_mean_size": 17.4}, "r²SCAN against HSE06": {"on_each_member's_sign": {"agree": 8, "disagree": 0}, "on_each_pair's_order": {"agree": 26, "disagree": 2}, "mean_difference": -1.28, "mean_absolute_difference_as_percent_of_the_mean_size": 37.9, "mean_absolute_difference_in_changes_between_members_as_percent_of_their_mean_size": 7.8}}}, {"quantity": "the change in the gap between the host's band edges, at the undoped lattice, in eV", "methods_and_checks": ["Plane-wave PAW calculations in VASP 6.6.1 (our patched build) of ordered supercells with the undoped lattice, on r²SCAN's structures (with rVV10 in a layered host), with no spin–orbit coupling. Our own script unfolds their bands onto the host's. None of these functionals has the carriers' dynamical screening, which narrows a real doped crystal's gap, and only the hybrid has part of their exchange. The gap's narrowing by carriers missed our check: for Si in β-Ga₂O₃ and Zn in GaAs, HSE06 gave only about 12% of that inferred from measurements, and the meta-GGAs about 5%. For 11 isovalent dopants in tetrahedral hosts and In₂O₃, HSE06's change of gap, with the lattice free, always had the measured sign, and a median error of 0.02 eV, or 18% (15 to 34% in the meta-GGAs). It missed our check on the differences between one host's dopants. The array's shape matters. For 147 dopants in two shapes of cell, scaled to one concentration, r²SCAN's change of gap differed by a median of 0.012 eV (28% of it), and for one in ten by over 0.04 eV, or more than its own size. The edges are the host's own, at Γ and at Γ, and each is the mean of any states that the dopant splits, at one k-point of the cell. Its own states, a split-off one or another valley may lie further into the gap."], "members": [{"member": "Si", "HSE06": -0.001, "r²SCAN": 0.007, "TASK": 0.012, "LAK": -0.006}, {"member": "Ti", "note": "In r²SCAN, TASK and LAK other states lie between the host's edges, so the cell's own gap is narrower.", "HSE06": 0.258, "r²SCAN": 0.298, "TASK": 0.279, "LAK": 0.291}, {"member": "Zr", "HSE06": 0.334, "r²SCAN": 0.339, "TASK": 0.34, "LAK": 0.343}, {"member": "Nb", "note": "In HSE06, r²SCAN, TASK and LAK it has a moment. In HSE06, r²SCAN, TASK and LAK other states lie between the host's edges, so the cell's own gap is narrower.", "HSE06": 0.322, "r²SCAN": 0.333, "TASK": 0.333, "LAK": 0.335}, {"member": "Mo", "note": "In HSE06, r²SCAN, TASK and LAK it has a moment. In HSE06, r²SCAN, TASK and LAK other states lie between the host's edges, so the cell's own gap is narrower.", "HSE06": 0.303, "r²SCAN": 0.312, "TASK": 0.309, "LAK": 0.315}, {"member": "Sn", "HSE06": 0.142, "r²SCAN": 0.145, "TASK": 0.146, "LAK": 0.155}, {"member": "Sb", "HSE06": -0.26, "r²SCAN": -0.062, "TASK": -0.119, "LAK": -0.058}, {"member": "Ce", "note": "Another site or form lies close, and the other methods might prefer it. In r²SCAN, TASK and LAK other states lie between the host's edges, so the cell's own gap is narrower.", "HSE06": 0.352, "r²SCAN": 0.361, "TASK": 0.358, "LAK": 0.367}, {"member": "Hf", "HSE06": 0.312, "r²SCAN": 0.316, "TASK": 0.32, "LAK": 0.319}, {"member": "Ta", "note": "In HSE06, r²SCAN, TASK and LAK it has a moment. In r²SCAN its own states pin the Fermi level, so its carriers are a rough estimate, which is very sensitive to its bonds and the k-mesh. In LAK a band edge isn't well defined. In HSE06 and TASK other states lie between the host's edges, so the cell's own gap is narrower.", "HSE06": 0.305, "r²SCAN": 0.307, "TASK": 0.315}, {"member": "W", "note": "Another site or form lies close, and the other methods might prefer it. In HSE06, r²SCAN, TASK and LAK it has a moment. In r²SCAN its own states pin the Fermi level, so its carriers are a rough estimate, which is very sensitive to its bonds and the k-mesh. In HSE06, TASK and LAK other states lie between the host's edges, so the cell's own gap is narrower.", "HSE06": 0.285, "r²SCAN": 0.294, "TASK": 0.29, "LAK": 0.293}], "agreement": {"margin": 0.01, "all methods": {"on_each_member's_sign": {"agree": 10, "disagree": 0, "too_close_to_tell": 1}, "on_each_pair's_order": {"agree": 48, "disagree": 0, "too_close_to_tell": 7}}, "r²SCAN against HSE06": {"on_each_member's_sign": {"agree": 10, "disagree": 0, "too_close_to_tell": 1}, "on_each_pair's_order": {"agree": 48, "disagree": 0, "too_close_to_tell": 7}, "mean_difference": 0.0271, "mean_absolute_difference_as_percent_of_the_mean_size": 10.4, "mean_absolute_difference_in_changes_between_members_as_percent_of_their_mean_size": 22.8}, "TASK against HSE06": {"on_each_member's_sign": {"agree": 10, "disagree": 0, "too_close_to_tell": 1}, "on_each_pair's_order": {"agree": 50, "disagree": 0, "too_close_to_tell": 5}, "mean_difference": 0.021, "mean_absolute_difference_as_percent_of_the_mean_size": 8.0, "mean_absolute_difference_in_changes_between_members_as_percent_of_their_mean_size": 15.5}, "LAK against HSE06": {"on_each_member's_sign": {"agree": 9, "disagree": 0, "too_close_to_tell": 1}, "on_each_pair's_order": {"agree": 41, "disagree": 0, "too_close_to_tell": 4}, "mean_difference": 0.0307, "mean_absolute_difference_as_percent_of_the_mean_size": 12.3, "mean_absolute_difference_in_changes_between_members_as_percent_of_their_mean_size": 23.4}}}, {"quantity": "the change in the gap once the lattice is free, in eV", "methods_and_checks": ["Plane-wave PAW calculations in VASP 6.6.1 (our patched build) of ordered supercells with the undoped lattice, on r²SCAN's structures (with rVV10 in a layered host), with no spin–orbit coupling. Our own script unfolds their bands onto the host's. None of these functionals has the carriers' dynamical screening, which narrows a real doped crystal's gap, and only the hybrid has part of their exchange. The gap's narrowing by carriers missed our check: for Si in β-Ga₂O₃ and Zn in GaAs, HSE06 gave only about 12% of that inferred from measurements, and the meta-GGAs about 5%. For 11 isovalent dopants in tetrahedral hosts and In₂O₃, HSE06's change of gap, with the lattice free, always had the measured sign, and a median error of 0.02 eV, or 18% (15 to 34% in the meta-GGAs). It missed our check on the differences between one host's dopants. The array's shape matters. For 147 dopants in two shapes of cell, scaled to one concentration, r²SCAN's change of gap differed by a median of 0.012 eV (28% of it), and for one in ten by over 0.04 eV, or more than its own size. The edges are the host's own, at Γ and at Γ, and each is the mean of any states that the dopant splits, at one k-point of the cell. Its own states, a split-off one or another valley may lie further into the gap. To that is added the undoped host's change of gap, in r²SCAN, under the strain that would free the doped cell."], "members": [{"member": "Si", "HSE06": 0.15, "r²SCAN": 0.158, "TASK": 0.163, "LAK": 0.144}, {"member": "Ti", "note": "In r²SCAN, TASK and LAK other states lie between the host's edges, so the cell's own gap is narrower.", "HSE06": 0.148, "r²SCAN": 0.188, "TASK": 0.17, "LAK": 0.181}, {"member": "Zr", "HSE06": -0.015, "r²SCAN": -0.009, "TASK": -0.008, "LAK": -0.005}, {"member": "Nb", "note": "In HSE06, r²SCAN, TASK and LAK it has a moment. In HSE06, r²SCAN, TASK and LAK other states lie between the host's edges, so the cell's own gap is narrower.", "HSE06": 0.037, "r²SCAN": 0.048, "TASK": 0.048, "LAK": 0.051}, {"member": "Mo", "note": "In HSE06, r²SCAN, TASK and LAK it has a moment. In HSE06, r²SCAN, TASK and LAK other states lie between the host's edges, so the cell's own gap is narrower.", "HSE06": 0.071, "r²SCAN": 0.079, "TASK": 0.077, "LAK": 0.082}, {"member": "Sn", "HSE06": -0.125, "r²SCAN": -0.122, "TASK": -0.121, "LAK": -0.112}, {"member": "Sb", "HSE06": -0.696, "r²SCAN": -0.497, "TASK": -0.555, "LAK": -0.493}, {"member": "Ce", "note": "Another site or form lies close, and the other methods might prefer it. In r²SCAN, TASK and LAK other states lie between the host's edges, so the cell's own gap is narrower.", "HSE06": -0.239, "r²SCAN": -0.23, "TASK": -0.233, "LAK": -0.224}, {"member": "Hf", "HSE06": 0.007, "r²SCAN": 0.011, "TASK": 0.014, "LAK": 0.013}, {"member": "Ta", "note": "In HSE06, r²SCAN, TASK and LAK it has a moment. In r²SCAN its own states pin the Fermi level, so its carriers are a rough estimate, which is very sensitive to its bonds and the k-mesh. In LAK a band edge isn't well defined. In HSE06 and TASK other states lie between the host's edges, so the cell's own gap is narrower.", "HSE06": -0.007, "r²SCAN": -0.005, "TASK": 0.003}, {"member": "W", "note": "Another site or form lies close, and the other methods might prefer it. In HSE06, r²SCAN, TASK and LAK it has a moment. In r²SCAN its own states pin the Fermi level, so its carriers are a rough estimate, which is very sensitive to its bonds and the k-mesh. In HSE06, TASK and LAK other states lie between the host's edges, so the cell's own gap is narrower.", "HSE06": 0.016, "r²SCAN": 0.025, "TASK": 0.021, "LAK": 0.023}], "agreement": {"margin": 0.01, "all methods": {"on_each_member's_sign": {"agree": 8, "disagree": 0, "too_close_to_tell": 3}, "on_each_pair's_order": {"agree": 52, "disagree": 0, "too_close_to_tell": 3}}, "r²SCAN against HSE06": {"on_each_member's_sign": {"agree": 8, "disagree": 0, "too_close_to_tell": 3}, "on_each_pair's_order": {"agree": 52, "disagree": 0, "too_close_to_tell": 3}, "mean_difference": 0.0272, "mean_absolute_difference_as_percent_of_the_mean_size": 19.8, "mean_absolute_difference_in_changes_between_members_as_percent_of_their_mean_size": 17.9}, "TASK against HSE06": {"on_each_member's_sign": {"agree": 8, "disagree": 0, "too_close_to_tell": 3}, "on_each_pair's_order": {"agree": 52, "disagree": 0, "too_close_to_tell": 3}, "mean_difference": 0.0211, "mean_absolute_difference_as_percent_of_the_mean_size": 15.4, "mean_absolute_difference_in_changes_between_members_as_percent_of_their_mean_size": 12.1}, "LAK against HSE06": {"on_each_member's_sign": {"agree": 8, "disagree": 0, "too_close_to_tell": 2}, "on_each_pair's_order": {"agree": 43, "disagree": 0, "too_close_to_tell": 2}, "mean_difference": 0.0306, "mean_absolute_difference_as_percent_of_the_mean_size": 21.1, "mean_absolute_difference_in_changes_between_members_as_percent_of_their_mean_size": 18.5}}}, {"quantity": "the lattice's mean linear strain over the dopants' density, in Å³", "methods_and_checks": [{"for": ["Si", "Ti", "Zr", "Nb", "Mo", "Sn", "Sb", "Ce", "Hf"], "about": "r²SCAN in VASP 6.6.1 (our patched build): the stress of an ordered supercell, relaxed at the undoped lattice, over the host's stiffness. Against measured lattices, for 17 dopants in Si, Ge, diamond, GaAs, GaSb and two oxides, the median error in the strain over the dopants' density was 0.25 Å³, or 9%, with every sign right, which passed our check. In those oxides, Nb's in SrTiO₃ was 1% too large, and Sn's in In₂O₃ 37% too small. It has no layered host."}, {"for": ["Ta", "W"], "about": "r²SCAN in VASP 6.6.1 (our patched build): the stress of an ordered supercell, relaxed at the undoped lattice, over the host's stiffness. Against measured lattices, for 17 dopants in Si, Ge, diamond, GaAs, GaSb and two oxides, the median error in the strain over the dopants' density was 0.25 Å³, or 9%, with every sign right, which passed our check. In those oxides, Nb's in SrTiO₃ was 1% too large, and Sn's in In₂O₃ 37% too small. It has no layered host. "}], "members": [{"member": "Si", "r²SCAN": -1.56}, {"member": "Ti", "note": "In r²SCAN, TASK and LAK other states lie between the host's edges, so the cell's own gap is narrower.", "r²SCAN": 1.21}, {"member": "Zr", "r²SCAN": 3.67}, {"member": "Nb", "note": "In HSE06, r²SCAN, TASK and LAK it has a moment. In HSE06, r²SCAN, TASK and LAK other states lie between the host's edges, so the cell's own gap is narrower.", "r²SCAN": 2.76}, {"member": "Mo", "note": "In HSE06, r²SCAN, TASK and LAK it has a moment. In HSE06, r²SCAN, TASK and LAK other states lie between the host's edges, so the cell's own gap is narrower.", "r²SCAN": 2.31}, {"member": "Sn", "r²SCAN": 2.79}, {"member": "Sb", "r²SCAN": 4.57}, {"member": "Ce", "note": "Another site or form lies close, and the other methods might prefer it. In r²SCAN, TASK and LAK other states lie between the host's edges, so the cell's own gap is narrower.", "r²SCAN": 6.24}, {"member": "Hf", "r²SCAN": 3.21}, {"member": "Ta", "note": "In HSE06, r²SCAN, TASK and LAK it has a moment. In r²SCAN its own states pin the Fermi level, so its carriers are a rough estimate, which is very sensitive to its bonds and the k-mesh. In LAK a band edge isn't well defined. In HSE06 and TASK other states lie between the host's edges, so the cell's own gap is narrower.", "r²SCAN": 3.01}, {"member": "W", "note": "Another site or form lies close, and the other methods might prefer it. In HSE06, r²SCAN, TASK and LAK it has a moment. In r²SCAN its own states pin the Fermi level, so its carriers are a rough estimate, which is very sensitive to its bonds and the k-mesh. In HSE06, TASK and LAK other states lie between the host's edges, so the cell's own gap is narrower.", "r²SCAN": 2.65}]}, {"quantity": "the scattering potential for electrons, in eV Å³", "methods_and_checks": ["Plane-wave PAW calculations in VASP 6.6.1 (our patched build) of ordered supercells with the undoped lattice, on r²SCAN's structures (with rVV10 in a layered host), with no spin–orbit coupling. Our own script unfolds their bands onto the host's. The array folds host states near the conduction edge onto each other, and the dopant's self-consistent potential mixes them. The scattering potential is the root-mean-square matrix element between those that first become nearly level, about 1.89 eV from the edge and 0.90 Å⁻¹ apart, times the cell's volume. Where a second band is nearly level at the same wavevector, the mean includes the element with it too, which may be zero by symmetry. In the Born approximation the rate of scattering between them goes as its square. It isn't a mobility, and says nothing of scattering between other states. It's left out where the dopant mixes them strongly with further levels. It hasn't been checked against measurements."], "members": [{"member": "Si", "HSE06": 38.0, "r²SCAN": 37.0, "TASK": 41.0, "LAK": 37.0}, {"member": "Ti", "note": "In r²SCAN, TASK and LAK other states lie between the host's edges, so the cell's own gap is narrower.", "HSE06": 43.0, "r²SCAN": 40.0, "TASK": 38.0, "LAK": 39.0}, {"member": "Zr", "r²SCAN": 20.0, "TASK": 19.0, "LAK": 14.0}, {"member": "Nb", "note": "In HSE06, r²SCAN, TASK and LAK it has a moment. In HSE06, r²SCAN, TASK and LAK other states lie between the host's edges, so the cell's own gap is narrower.", "TASK": 49.0, "LAK": 48.0}, {"member": "Mo", "note": "In HSE06, r²SCAN, TASK and LAK it has a moment. In HSE06, r²SCAN, TASK and LAK other states lie between the host's edges, so the cell's own gap is narrower.", "HSE06": 45.0, "r²SCAN": 44.0, "TASK": 41.0, "LAK": 41.0}, {"member": "Sn", "r²SCAN": 2.0, "LAK": 3.0}, {"member": "Sb", "HSE06": 110.0, "r²SCAN": 84.0, "TASK": 110.0, "LAK": 87.0}, {"member": "Ce", "note": "Another site or form lies close, and the other methods might prefer it. In r²SCAN, TASK and LAK other states lie between the host's edges, so the cell's own gap is narrower.", "r²SCAN": 3.0, "TASK": 8.0, "LAK": 6.0}, {"member": "Hf", "HSE06": 19.0, "r²SCAN": 19.0, "TASK": 19.0, "LAK": 19.0}], "agreement": {"margin": 10.0, "all methods": {"on_each_member's_sign": {"agree": 7, "disagree": 0, "too_close_to_tell": 2}, "on_each_pair's_order": {"agree": 26, "disagree": 0, "too_close_to_tell": 9}}, "r²SCAN against LAK": {"on_each_member's_sign": {"agree": 6, "disagree": 0, "too_close_to_tell": 2}, "on_each_pair's_order": {"agree": 22, "disagree": 0, "too_close_to_tell": 6}, "mean_difference": 0.375, "mean_absolute_difference_as_percent_of_the_mean_size": 6.9, "mean_absolute_difference_in_changes_between_members_as_percent_of_their_mean_size": 11.6}, "TASK against LAK": {"on_each_member's_sign": {"agree": 7, "disagree": 0, "too_close_to_tell": 1}, "on_each_pair's_order": {"agree": 20, "disagree": 0, "too_close_to_tell": 8}, "mean_difference": 4.25, "mean_absolute_difference_as_percent_of_the_mean_size": 12.4, "mean_absolute_difference_in_changes_between_members_as_percent_of_their_mean_size": 25.6}, "HSE06 against LAK": {"on_each_member's_sign": {"agree": 5, "disagree": 0}, "on_each_pair's_order": {"agree": 7, "disagree": 0, "too_close_to_tell": 3}, "mean_difference": 6.4, "mean_absolute_difference_as_percent_of_the_mean_size": 14.3, "mean_absolute_difference_in_changes_between_members_as_percent_of_their_mean_size": 35.0}}}, {"quantity": "the Fermi level's depth into the conduction band, in eV", "methods_and_checks": ["Plane-wave PAW calculations in VASP 6.6.1 (our patched build) of ordered supercells with the undoped lattice, on r²SCAN's structures (with rVV10 in a layered host), with no spin–orbit coupling. Our own script unfolds their bands onto the host's. The rise of the absorption edge, or of the Fermi level over the valence edge, missed our check: for 10 donors in oxides and GaN, HSE06's was always above the measured one, by a median of 0.24 eV, or 82%, and the meta-GGAs' by 0.23 to 0.29 eV. It had the right order in 39 of the 41 pairs of one lab's samples that differ by over 0.05 eV. Between two shapes of cell, for 120 donors and acceptors in r²SCAN, the dopant's effect on the Fermi level differed by a median of 0.006 eV (2% of its depth), and for one in ten by over 0.04 eV (9%). Its effect on the mass differed by under 4% of the mass for nine in ten."], "members": [{"member": "Sb", "HSE06": 1.555, "r²SCAN": 1.495, "TASK": 1.382, "LAK": 1.471}, {"member": "Ta", "note": "In HSE06, r²SCAN, TASK and LAK it has a moment. In r²SCAN its own states pin the Fermi level, so its carriers are a rough estimate, which is very sensitive to its bonds and the k-mesh. In LAK a band edge isn't well defined. In HSE06 and TASK other states lie between the host's edges, so the cell's own gap is narrower.", "r²SCAN": 0.368}, {"member": "W", "note": "Another site or form lies close, and the other methods might prefer it. In HSE06, r²SCAN, TASK and LAK it has a moment. In r²SCAN its own states pin the Fermi level, so its carriers are a rough estimate, which is very sensitive to its bonds and the k-mesh. In HSE06, TASK and LAK other states lie between the host's edges, so the cell's own gap is narrower.", "r²SCAN": 0.167}]}, {"quantity": "the rise of the vertical absorption edge with electrons, at the undoped lattice, in eV", "methods_and_checks": ["Plane-wave PAW calculations in VASP 6.6.1 (our patched build) of ordered supercells with the undoped lattice, on r²SCAN's structures (with rVV10 in a layered host), with no spin–orbit coupling. Our own script unfolds their bands onto the host's. None of these functionals has the carriers' dynamical screening, which narrows a real doped crystal's gap, and only the hybrid has part of their exchange. The rise of the absorption edge, or of the Fermi level over the valence edge, missed our check: for 10 donors in oxides and GaN, HSE06's was always above the measured one, by a median of 0.24 eV, or 82%, and the meta-GGAs' by 0.23 to 0.29 eV. It had the right order in 39 of the 41 pairs of one lab's samples that differ by over 0.05 eV."], "members": [{"member": "Sb", "HSE06": 1.594, "r²SCAN": 1.732, "TASK": 1.57, "LAK": 1.713}, {"member": "Ta", "note": "In HSE06, r²SCAN, TASK and LAK it has a moment. In r²SCAN its own states pin the Fermi level, so its carriers are a rough estimate, which is very sensitive to its bonds and the k-mesh. In LAK a band edge isn't well defined. In HSE06 and TASK other states lie between the host's edges, so the cell's own gap is narrower.", "r²SCAN": 0.73}, {"member": "W", "note": "Another site or form lies close, and the other methods might prefer it. In HSE06, r²SCAN, TASK and LAK it has a moment. In r²SCAN its own states pin the Fermi level, so its carriers are a rough estimate, which is very sensitive to its bonds and the k-mesh. In HSE06, TASK and LAK other states lie between the host's edges, so the cell's own gap is narrower.", "r²SCAN": 0.473}]}]}